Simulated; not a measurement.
{"formula": "Ba2Bi4Sb", "space_group": "I4/mmm", "property": "Mössbauer parameters", "of": {"nucleus": "121Sb"}, "method": {"name": "r²SCAN+rVV10", "program": "dft", "known_error": "In our tests its isomer shifts missed 16 measured ones by 0.5 mm/s on average, and its quadrupole couplings missed 83 measured ones of various elements, three of them Sb's, by 10% in the median."}, "notes": ["The parameters are for atoms at rest. Velocities are for the γ ray of 37.13 keV. The coupling is eQVzz, for the ground level's tabulated quadrupole moment Q of −543 mb (Stone, IAEA, INDC(NDS)-0833, 2021).", "The isomer shift is against InSb, from the density at the nucleus by a straight line that is fitted to the measured shifts of 16 sites. In our tests that line put InSb itself at +0.47 mm/s, and not at zero. How well it ranks similar crystals hasn't been tested.", "Spin–orbit coupling is left out, which can move the gradients at and beside Bi and Sb. In our tests it moved some heavy elements' by next to nothing, and Bi's in Bi₂Se₃ by over half."], "values": {"sites": {"Sb": {"isomer_shift_mm_per_s": -2.52, "quadrupole_coupling_mm_per_s": -13.36, "Vzz_1e21_V_per_m2": 30.5, "asymmetry": 0, "Vzz_axis": "along c"}}}, "structure": {"cell": {"a": 6.864, "c": 10.808}, "sites": [["Ba", "4c", 0, 0.5, 0], ["Bi", "8f", 0.25, 0.25, 0.25], ["Sb", "2a", 0, 0, 0]], "relaxed_in": "r²SCAN+rVV10", "starting_structure": "a calculated one from the Alexandria database"}, "ground_state": {"method": "r²SCAN+rVV10", "program": "dft", "energy_above_hull_meV_per_atom": 140, "magnetic_order": "none"}, "notes_on_the_results": {"notes": ["By Löwdin's projections, Sb's valence shell holds 1.70 s and 3.24 p electrons, of which the p orbital along the axis of Vzz holds 0.92 electrons, and the two across it 1.16 each on average. These counts move charge from anions to cations, so they compare only between sites with like neighbours, and to about 0.03 electron. In our tests such counts followed large changes of a gradient, but not always those of about 10%. In a few test crystals an s electron was worth about −19 mm/s of shift, and a p electron +1."]}, "run_times": {"this_property": ["r²SCAN+rVV10 single point with electric field gradients, 2 runs (7 atoms): 13 s (1,600 k-points) and 13 s (800 k-points) on 16 vCPUs (AMD EPYC).", "r²SCAN+rVV10 single point (7 atoms, 7×7×7 k-mesh): 26 s on 4 vCPUs (AMD EPYC).", "Together these used 8.7 vCPU-minutes."]}}